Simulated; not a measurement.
{"formula": "Ce3As2N2", "space_group": "C2/m", "property": "band gap", "method": {"name": "HSE06, without phonons or spin–orbit coupling, but for the values that name the coupling", "program": "dft", "known_error": "In our three tests on gaps that end in an empty f level, HSE06 without spin–orbit coupling lay 0 to 1.1 eV above the measured optical gap."}, "notes": ["HSE06's band edges were sought on its k-mesh, at points where the ground state's bands lie at or near their edges, and where its own levels pointed to a narrower gap. So a place that symmetry doesn't fix is usually taken from those bands, and is only rough.", "Coordinates of k are in the reciprocal axes of the conventional cell."], "structure": {"cell": {"a": 12.378, "b": 3.951, "c": 7.046, "beta": 122.09}, "sites": [["Ce", "2a", 0, 0, 0], ["Ce", "4i", 0.1917, 0, 0.7474], ["As", "4i", 0.4361, 0, 0.6545], ["N", "4i", 0.204, 0, 0.0863]], "relaxed_in": "r²SCAN", "starting_structure": "a calculated one from the Alexandria database"}, "values": {"band_gap_eV": 0.68, "gap_type": "indirect", "valence_top_at": "near k = (0, 0.12, 0)", "conduction_bottom_at": "zone-boundary point k = (1, 0, 0)", "least_direct_gap_eV": 0.89, "least_direct_gap_at": "Γ", "band_gap_with_spin_orbit_eV": 0.65}, "ground_state": {"method": "r²SCAN", "program": "dft", "energy_above_hull_meV_per_atom": 19, "band_gap_eV": 0.47, "magnetic_order": "none"}, "notes_on_the_results": {"notes": ["The gap with spin–orbit coupling is HSE06's, less the 0.03 eV that the coupling takes from the gap in r²SCAN on this structure."]}, "run_times": {"this_property": ["HSE06 single point with band energies (7 atoms, 108 k-points, bands at 9 k-points): 2.5 min on 16 vCPUs (AMD EPYC).", "HSE06 single point (7 atoms, 108 k-points): 43 s on 16 vCPUs (Intel Xeon).", "r²SCAN+SOC single point with band energies (7 atoms, 108 k-points, with a search for the band edges over many further k-points): 13 s on 16 vCPUs (AMD EPYC).", "Together these used 55 vCPU-minutes.", "Of these, the runs added for a study of the band edges with spin–orbit coupling (methods run: r²SCAN+SOC) used 3.5 vCPU-minutes.", "A calculation may also rest on runs that weren't added for it."]}}